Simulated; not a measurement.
{"formula": "Cs2Rb5Au3O2", "space_group": "I4/mmm", "property": "relaxed structure and formation energy", "method": {"name": "r²SCAN", "program": "our DFT code", "known_error": "On alloys and other crystals with few anions or none in our tests, it missed measured formation enthalpies by 0.05 eV per atom and volumes by 1.5% on average. Its competing phases and elements may have used any of our builds. Put on one zero, their energies agreed within 0.13 meV per atom in nine of ten, but about one magnetic run in fifty ended in another state."}, "notes": ["A learned potential took the relaxation's first steps, and DFT finished it. No distortion of lower symmetry was looked for, except any that an order of spins or orbitals brings, so the crystal may be unstable against one.", "The values with spin–orbit coupling rest on a further run, with no atom moved. All the others leave it out. In our tests on six compounds, our DFT code and VASP differed by 0.01 eV per atom on average in the coupling's effect on the formation energy.", "The hull is built from a list of measured and predicted phases of these elements, in the same method. Most of those were relaxed by a learned potential and then loosely by DFT, which in a few left the potential's cell as it was.", "In our tests the cohesive energies of 22 transition metals missed by 0.4 eV per atom on average, and a compound carries its elements' errors in proportion.", "A label such as Rb1 counts that element's sites, in the structure's order.", "The formation energy is relative to bcc Cs, bcc Rb, fcc Au and O₂ molecules.", "Our list of phases has no other structure of this formula, so none was compared.", "In an intermetallic compound, boride, carbide or silicide of a transition metal, the gap in r²SCAN can be too wide as well as too narrow."], "caution": "Some of these results are doubtful; see the notes after them.", "structure": {"cell": {"a": 5.532, "c": 28.686}, "sites": [["Cs", "4e", 0, 0, 0.1918], ["Rb", "2a", 0, 0, 0], ["Rb", "8g", 0, 0.5, 0.094], ["Au", "2b", 0, 0, 0.5], ["Au", "4e", 0, 0, 0.3235], ["O", "4e", 0, 0, 0.0972]], "relaxed_in": "r²SCAN", "before_relaxation": {"source": "a calculated one from the Alexandria database", "space_group": "I4/mmm", "cell": {"a": 5.628, "c": 29.455}, "sites": [["Cs", "4e", 0, 0, 0.1911], ["Rb", "2a", 0, 0, 0], ["Rb", "8g", 0, 0.5, 0.0945], ["Au", "2b", 0, 0, 0.5], ["Au", "4e", 0, 0, 0.3222], ["O", "4e", 0, 0, 0.097]]}}, "values": {"formation_energy_eV_per_atom": -0.707, "energy_above_hull_meV_per_atom": 12, "cohesive_energy_eV_per_atom": 2.46, "band_gap_eV": 0.58, "gap_is_direct": false, "least_direct_gap_eV": 0.66, "density_g_per_cm3": 4.98, "volume_Å3_per_atom": 36.58, "magnetic_order": "none", "formation_energy_with_spin_orbit_eV_per_atom": -0.675, "band_gap_with_spin_orbit_eV": 0.53, "least_direct_gap_with_spin_orbit_eV": 0.61, "dimensions_of_bonding": 3, "is_polar": false, "nearest_neighbours_Å": {"Cs–O": 2.71, "Rb–O": 2.77, "Rb–Au": 3.64}, "neighbours": {"Cs": "1 O at 2.71 Å, 5 Au (1 at 3.78 and 4 at 3.94 Å) and 4 Rb at 3.94 Å", "Rb1": "2 O at 2.79 Å (180° apart), 8 Rb at 3.86 Å and 4 Au at 3.91 Å", "Rb2": "2 O at 2.77 Å (176° apart), 4 Au (2 at 3.64 and 2 at 3.86 Å) and 6 Rb (2 at 3.86 and 4 at 3.91 Å)", "Au1": "12 Rb (8 at 3.86 and 4 at 3.91 Å) [cuboctahedron]", "Au2": "4 Rb at 3.64 Å and 5 Cs (1 at 3.78 and 4 at 3.94 Å)", "O": "1 Cs at 2.71 Å and 5 Rb (4 at 2.77 and 1 at 2.79 Å) [OCsRb₅ octahedron]"}, "lowest_mixture_of_other_formulas": [{"formula": "Rb3AuO", "space_group": "Pnma", "share_of_atoms": 0.556, "formation_energy_eV_per_atom": -0.772, "structure_is_by_analogy": true}, {"formula": "Cs3AuO", "space_group": "P6_3/mmc", "share_of_atoms": 0.278, "formation_energy_eV_per_atom": -0.85, "structure_is_from": "the Materials Project"}, {"formula": "RbAu", "space_group": "Cmcm", "share_of_atoms": 0.167, "formation_energy_eV_per_atom": -0.326, "structure_is_from": "Alexandria"}], "energy_above_that_mixture_meV_per_atom": 12}, "notes_on_the_results": {"notes": ["With a gap as narrow as this crystal's, r²SCAN can put the wrong valley lowest, as it does in Ge.", "The Rb₃AuO in the mixture lies 20 meV per atom below a measured form, which is in space group Pm-3m (COD 1510260).", "The RbAu in the mixture lies 24 meV per atom below a measured form, which is in space group Pm-3m (COD 1517938).", "The relaxed crystal is itself among the listed phases, one from Alexandria.", "No moments survive from a start with parallel spins.", "The band gap is indirect, from Γ to the zone-boundary point k = (0.5, 0, 0.5). The least direct gap lies at the zone-boundary point k = (0.5, 0, 0.5). Here k is in the reciprocal axes of the conventional cell."]}, "run_times": {"relaxation_and_ground_state": ["The learned potential PET-MAD, first guess at the structure, which DFT may not use (12 atoms): 11 s on 4 vCPUs (Intel Xeon).", "Our DFT code, r²SCAN single point, 3 runs (12 atoms): from 10 s (25 k-points) to 38 s (200 k-points) on 4 vCPUs (Intel Xeon), summing to 71 s.", "Our DFT code, r²SCAN relaxation (12 atoms, 49 k-points, 5 steps): 28 s on 4 vCPUs (Intel Xeon).", "Our DFT code, r²SCAN relaxation (12 atoms, 100 k-points, 2 steps): 10 s on 16 vCPUs (Intel Xeon).", "Our DFT code, r²SCAN single point with band energies (12 atoms, 64 k-points, bands at 47 k-points): 15 s on 16 vCPUs (Intel Xeon).", "Our DFT code, r²SCAN single point with band energies (12 atoms, 64 k-points, bands at 21 k-points): 24 s on 4 vCPUs (Intel Xeon).", "Our DFT code, r²SCAN+SOC single point with band energies (12 atoms, 25 k-points, bands at 8 k-points): 17 s on 16 vCPUs (Intel Xeon).", "Together these used 20 vCPU-minutes."]}}